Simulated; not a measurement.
{"formula": "FeVO4", "space_group": "P-1", "property": "refractive index and optical absorption", "method": {"name": "r²SCAN+U by independent particles, moved to HSE06's gap, without excitons, local fields, phonons or spin–orbit coupling", "program": "dft", "known_error": "We have no test on magnets, and in our tests on 54 other crystals with direct gaps over 1.2 eV, it missed the refractive index measured below the gap by 3% on average."}, "notes": ["In a magnet one shift for all transitions is crude, and those within an ion's own shell, which colour many such crystals, are missing.", "The onsets share the error of HSE06's gap. In our tests on 44 magnetic insulators of 3d metals, HSE06 missed the measured gap, mostly an edge of absorption, by 0.7 eV on average, and was usually too wide.", "Coordinates of k are in the reciprocal axes of the conventional cell.", "The remaining notes are on the crystal's structure and ground state.", "In our tests on oxides, the gap in r²SCAN with a U missed measured ones by 0.5 eV on average, and was about as often too wide as too narrow.", "r²SCAN+U can choose the wrong magnetic order, or give one to a crystal that really has none."], "values": {"refractive_index_at_long_wavelengths": 2.16, "electronic_permittivity": 4.66, "refractive_index_at_589_nm": 2.26, "refractive_index_at_589_nm_by_polarisation": {"at 27° from c": 2.21, "at 54° from a": 2.27, "at 20° from b": 2.3}, "birefringence_at_long_wavelengths": 0.082, "birefringence_at_589_nm": 0.09, "abbe_number": 15, "onset_of_direct_absorption_at_1_per_μm_eV": 3.61, "onset_above_band_gap_eV": 0.03, "onset_of_direct_absorption_at_10_per_μm_eV": 3.83, "direct_absorption_at_589_nm_per_μm": 0, "efficiency_of_an_ideal_solar_cell_0.5_μm_thick_by_direct_absorption_percent": 0.8}, "structure": {"cell": {"a": 6.715, "b": 8.074, "c": 9.352, "alpha": 96.8, "beta": 106.44, "gamma": 101.6}, "sites": [["Fe", "2i", 0.0266, 0.1957, 0.4856], ["Fe", "2i", 0.2431, 0.8067, 0.088], ["Fe", "2i", 0.4673, 0.3899, 0.7113], ["V", "2i", 0.0059, 0.4972, 0.7576], ["V", "2i", 0.2004, 0.1014, 0.8419], ["V", "2i", 0.4772, 0.2004, 0.3718], ["O", "2i", 0.0499, 0.3546, 0.3468], ["O", "2i", 0.0557, 0.2006, 0.9269], ["O", "2i", 0.0551, 0.0294, 0.6472], ["O", "2i", 0.1503, 0.3732, 0.6765], ["O", "2i", 0.1602, 0.5958, 0.9296], ["O", "2i", 0.2365, 0.6325, 0.2352], ["O", "2i", 0.2541, 0.9373, 0.9242], ["O", "2i", 0.2669, 0.7976, 0.5393], ["O", "2i", 0.3519, 0.0149, 0.2482], ["O", "2i", 0.3565, 0.2317, 0.5177], ["O", "2i", 0.4516, 0.2378, 0.8587], ["O", "2i", 0.4734, 0.3717, 0.2805]], "relaxed_in": "r²SCAN+U (U = 2.5 eV on Fe and 1 eV on V)", "starting_structure": "a measured one from the Crystallography Open Database"}, "ground_state": {"method": "r²SCAN+U", "program": "dft", "energy_above_hull_meV_per_atom": 0, "magnetic_order": "antiferromagnetic"}, "notes_on_the_results": {"notes": ["Every transition is moved up by 0.99 eV, which makes the least direct gap 3.60 eV, as in HSE06. The band gap in HSE06 is 3.58 eV, and without phonons nothing is absorbed between the two.", "The transition across r²SCAN+U's least direct gap, at the zone-boundary point k = (0.5, 0, −0.5), is weak: its Kane energy 2|p|²/m is 0.03 eV, as a mean over polarisations. The first transition at that point whose mean Kane energy is 1 eV or more lies 1.51 eV higher.", "The polarisations' onsets lie close together: their spread, from where one reaches 1 per μm to where all do, is 0.05 eV.", "Up to 11 eV, the mean ε₂, smoothed, has peaks of 5.8 at 5.4 eV and 5.4 at 7.0 eV."]}, "run_times": {"this_property": ["HSE06 single point with band energies (36 atoms, 18 k-points, bands at 10 k-points, spin-polarised): 5.4 min on 16 vCPUs (AMD EPYC).", "r²SCAN+U single point with independent-particle optics, 2 runs (36 atoms, 96 k-points, spin-polarised): 6.7 min (1 k-point for the optics, 115 empty bands) and 64 min (163 empty bands) on 16 vCPUs (AMD EPYC).", "Together these used 20 vCPU-hours."]}}